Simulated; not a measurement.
{"formula": "C3H10NO5P", "space_group": "P2_1/c", "property": "relaxed structure and formation energy", "method": {"name": "r²SCAN+rVV10", "program": "dft", "known_error": "On molecular and organic crystals with hydrogen in our tests, none with a Hubbard U, it put 14 formation energies 0.1 eV per atom below their measured enthalpies, and made volumes 5% too small, on average. Its competing phases and elements may have used any of our builds. Put on one zero, their energies agreed within 0.13 meV per atom in nine of ten, but about one magnetic run in fifty ended in another state."}, "notes": ["The hull is built from a list of measured and predicted phases of these elements, in the same method. Most of those were relaxed by a learned potential and then loosely by DFT, which in a few left the potential's cell as it was.", "The formation energy leaves out zero-point energy, which matters with so much hydrogen, and in our tests those of compounds rich in N–H bonds lay 0.06 to 0.19 eV per atom below their measured enthalpies.", "The cohesive energy is relative to free atoms, and not to free molecules.", "An organic compound can lie far above the hull and still keep, since its bonds change only over high barriers.", "The groups are judged by their atoms' distances, and leave out bonds to metals.", "A label such as C1 counts that element's sites, in the structure's order.", "The formation energy is relative to graphite, H₂ molecules, black P (measured enthalpies usually start from red P or else from white P, which lies higher), O₂ molecules and N₂ molecules.", "Our list of phases has no other structure of this formula, so none was compared.", "In a crystal of molecules, the gap in r²SCAN+rVV10 was typically 35 to 45% narrower than by G₀W₀ in our tests."], "structure": {"cell": {"a": 6.629, "b": 14.527, "c": 9.502, "beta": 127.55}, "sites": [["C", "4e", 0.0515, 0.1182, 0.1723], ["C", "4e", 0.1231, 0.5483, 0.3302], ["C", "4e", 0.3301, 0.5942, 0.3314], ["H", "4e", 0.0901, 0.0548, 0.6617], ["H", "4e", 0.1153, 0.1713, 0.273], ["H", "4e", 0.1354, 0.5553, 0.8051], ["H", "4e", 0.1407, 0.0254, 0.4405], ["H", "4e", 0.2216, 0.0824, 0.2062], ["H", "4e", 0.2403, 0.7444, 0.5588], ["H", "4e", 0.2145, 0.5063, 0.45], ["H", "4e", 0.2211, 0.1729, 0.5621], ["H", "4e", 0.3659, 0.1707, 0.0137], ["H", "4e", 0.4507, 0.1057, 0.689], ["P", "4e", 0.0802, 0.6733, 0.5385], ["O", "4e", 0.1398, 0.219, 0.9775], ["O", "4e", 0.2326, 0.6038, 0.6863], ["O", "4e", 0.2631, 0.1088, 0.604], ["O", "4e", 0.3427, 0.5882, 0.2093], ["O", "4e", 0.4891, 0.6394, 0.4804], ["N", "4e", 0.027, 0.5139, 0.8249]], "relaxed_in": "r²SCAN+rVV10", "before_relaxation": {"source": "a measured one from the Crystallography Open Database", "space_group": "P2_1/c", "cell": {"a": 6.669, "b": 14.842, "c": 9.591, "beta": 127.11}, "sites": [["C", "4e", 0.0475, 0.1193, 0.1704], ["C", "4e", 0.1281, 0.5515, 0.3325], ["C", "4e", 0.3296, 0.5967, 0.3284], ["H", "4e", 0.089, 0.055, 0.669], ["H", "4e", 0.101, 0.161, 0.254], ["H", "4e", 0.105, 0.543, 0.809], ["H", "4e", 0.139, 0.035, 0.429], ["H", "4e", 0.184, 0.087, 0.194], ["H", "4e", 0.213, 0.743, 0.55], ["H", "4e", 0.221, 0.512, 0.441], ["H", "4e", 0.24, 0.156, 0.581], ["H", "4e", 0.394, 0.165, 0.022], ["H", "4e", 0.463, 0.102, 0.69], ["P", "4e", 0.0753, 0.6736, 0.5355], ["O", "4e", 0.1442, 0.22, 0.986], ["O", "4e", 0.2176, 0.6058, 0.6805], ["O", "4e", 0.2711, 0.1065, 0.6046], ["O", "4e", 0.3412, 0.5893, 0.2086], ["O", "4e", 0.484, 0.6422, 0.4716], ["N", "4e", 0.0183, 0.5114, 0.8177]]}}, "values": {"formation_energy_eV_per_atom": -0.808, "energy_above_hull_meV_per_atom": 162, "cohesive_energy_eV_per_atom": 4.26, "band_gap_eV": 5.46, "gap_is_direct": false, "least_direct_gap_eV": 5.49, "density_g_per_cm3": 1.57, "volume_Å3_per_atom": 9.07, "magnetic_order": "none", "covalent_groups_of_non_metals_per_formula_unit": {"C3H8NO4P": 1, "H2O": 1}, "dimensions_of_bonding": 0, "is_polar": false, "nearest_neighbours_Å": {"H–O": 0.98, "H–N": 1.04, "C–H": 1.09, "C–O": 1.22, "H–P": 1.41, "P–O": 1.51}, "neighbours": {"C1": "2 H at 1.09 and 1.10 Å (107° apart), 1 C at 1.53 Å and 1 P at 1.81 Å (C–C–P 115°)", "C2": "1 H at 1.09 Å, 1 N at 1.48 Å and 2 C at 1.52 and 1.53 Å", "C3": "2 O at 1.22 and 1.31 Å (126° apart) and 1 C at 1.52 Å", "H1 and H4": "1 N at 1.04 to 1.05 Å, facing 1 O at 1.73 Å (N–H···O 166 to 169°)", "H2, H5 and H7": "1 C at 1.09 to 1.10 Å", "H3": "1 N at 1.04 Å, facing 1 O at 1.75 Å (N–H···O 156°)", "H6": "1 P at 1.41 Å", "H8 and H10": "1 O at 0.98 to 0.99 Å, facing 1 O at 1.67 to 1.70 Å (O–H···O 174 to 177°)", "H9": "1 O at 1.03 Å, facing 1 O at 1.49 Å (O–H···O 172°)", "P": "1 H at 1.41 Å, 2 O at 1.51 and 1.52 Å (O–P–O 116°) and 1 C at 1.81 Å", "O1": "1 H at 1.49 Å (bonded to another atom) and 1 P at 1.52 Å", "O2": "1 P at 1.51 Å", "O3": "2 H at 0.98 and 0.99 Å (106° apart)", "O4": "1 C at 1.22 Å", "O5": "1 H at 1.03 Å and 1 C at 1.31 Å", "N": "3 H (2 at 1.04 and 1 at 1.05 Å) and 1 C at 1.48 Å"}, "lowest_mixture_of_other_formulas": [{"formula": "NH4H2PO4", "space_group": "Fdd2", "share_of_atoms": 0.6, "formation_energy_eV_per_atom": -1.296, "structure_is_from": "the Materials Project"}, {"formula": "H2O", "space_group": "R-3", "share_of_atoms": 0.15, "formation_energy_eV_per_atom": -1.067, "structure_is_from": "the Materials Project"}, {"formula": "CH4", "space_group": "I-43m", "share_of_atoms": 0.125, "formation_energy_eV_per_atom": -0.258, "structure_is_from": "the Materials Project"}, {"formula": "C", "share_of_atoms": 0.125}], "energy_above_that_mixture_meV_per_atom": 162}, "measured": ["Measured at 293 K: a = 6.669 Å, b = 14.842 Å, c = 9.591 Å and β = 127.11° (Schwalbe et al., Acta Crystallographica C, 1993; COD 2001338). The relaxed volume is 4.2% smaller. In the measured cell, the relaxed fractional coordinates put every atom but H within 0.09 Å of its measured place, and every H within 0.30 Å. A measured place of H is often rough, above all where it was found with X-rays, which hardly see H and put it too near the atom that it is bonded to.", "Measured: volume 9.46 Å³/atom (293 K, diffraction)."], "notes_on_the_results": {"notes": ["DFT reaches this structure both by itself and after a learned potential has taken the relaxation's first steps. No distortion of lower symmetry was looked for, except any that an order of spins or orbitals brings, so the crystal may be unstable against one.", "The strongest bonds, judged by their lengths, form separate C₃H₈PO₄N and H₂O groups, and the shortest contact between those is H–O at 1.49 Å. That joins two of one kind of part, and not parts of different kinds. Between atoms other than H it is O–O at 2.52 Å.", "No moments survive from a start with parallel spins.", "The band gap is indirect, from a point near k = (0.23, 0.02, −0.16) to Γ. At their nearest, the two edges' k-points lie 0.23 Å⁻¹ apart. The least direct gap lies at Γ. Here k is in the reciprocal axes of the conventional cell."]}, "run_times": {"relaxation_and_ground_state": ["The learned potential PET-MAD, first guess at the structure, which DFT may not use (80 atoms): 38 s on 4 vCPUs (AMD EPYC).", "r²SCAN+rVV10 single point, 2 runs (80 atoms, 18 k-points, spin-polarised): 12 to 31 s each on 16 vCPUs.", "r²SCAN+rVV10 relaxation, 4 runs (80 atoms): from 15 s (60 k-points, 2 steps) to 35 s (8 k-points, 7 steps) on 16 vCPUs, summing to 1.7 min.", "r²SCAN+rVV10 single point with band energies, 3 runs (80 atoms, 18 k-points): from 22 s (bands at 46 k-points) to 33 s (bands at 15 k-points) on 16 vCPUs, summing to 86 s.", "Together these used 64 vCPU-minutes."]}}